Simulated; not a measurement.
{"series": "Ni(Cp)* + H* → Ni* + CpH* (CpH is cyclopentadiene, C5H6) (Cp is cyclopentadienyl, C5H5), on the clean faces of conductors", "what_changes": "the face", "about": "These values are gathered from the members' own records, and the series may have further members that aren't given here. A pair of members is compared in the methods that have both. The methods disagree on it if two put it in opposite orders, each by more than any stated margin, and it's otherwise too close to tell if one is within that margin. Signs are counted likewise. A percentage is null where the mean size is within the margin. Agreement between methods doesn't show that they're right.", "quantities": [{"quantity": "the reaction's energy, in eV", "methods_and_checks": ["Plane-wave PAW DFT. rev-vdW-DF2 made the structures and vibrations, from starts that learned potentials proposed, and r²SCAN+rVV10, optB88-vdW and RPBE are single points on those structures. optB88-vdW is close kin to rev-vdW-DF2, so their agreement shows little, and RPBE has no dispersion, so it binds large fragments too weakly. A star marks what is adsorbed. Each fragment is alone in its cell on a clean face, where a film that grows is crowded and rough. Energies are electronic, with no zero-point energy unless they say so. Against 9 binding energies of H, O and small molecules on Ru, Rh and Ir, derived from measurements, the mean absolute error was 0.33 eV (29% of the mean size) in rev-vdW-DF2, 0.49 (43%) in r²SCAN+rVV10, 0.33 (29%) in optB88-vdW and 0.29 (25%) in RPBE. In rev-vdW-DF2, all of them were too strong. RPBE's error is mostly that of NH₃ and two alkanes, which it binds too weakly or not at all. In rev-vdW-DF2, 7 differences between them of over 0.2 eV (0.61 on average) were 25% off, and 100% had the right sign. So rev-vdW-DF2 missed our pass mark (0.2 eV and 25%, with differences under 50% off and 85% right in sign). Trends between faces are barely tested. No measured case had a halogen, a precursor or a large ligand, or was on Mo or a compound. In all 26 whole reactions that were checked against tabulated enthalpies (of metal halides, carbonyls and RuO₄), all four methods put the way from the gaseous precursor to the film too far uphill, by a mean 1.6 to 1.9 eV a molecule (47% to 57% of the mean size). Their spread doesn't show this error, and how it's shared among the steps is unknown."], "members": [{"member": "Ni(111)", "rev-vdW-DF2": 0.79, "r²SCAN+rVV10": 0.9, "optB88-vdW": 0.8, "RPBE": 1.31}, {"member": "NiAl(100)", "rev-vdW-DF2": 0.09, "r²SCAN+rVV10": 0.48, "optB88-vdW": -0.05, "RPBE": 0.24}, {"member": "NiAl(110)", "rev-vdW-DF2": 1.64, "r²SCAN+rVV10": 1.86, "optB88-vdW": 1.69, "RPBE": 1.89}, {"member": "NiSi(010)", "rev-vdW-DF2": -0.29, "r²SCAN+rVV10": -0.28, "optB88-vdW": -0.32, "RPBE": -0.25}, {"member": "NiSi(111)", "rev-vdW-DF2": 0.06, "r²SCAN+rVV10": 0.08, "optB88-vdW": 0.14, "RPBE": 0.3}, {"member": "NiSi₂(111)", "rev-vdW-DF2": -0.08, "r²SCAN+rVV10": -0.03, "optB88-vdW": -0.08, "RPBE": -0.07}, {"member": "Ni₂Al₃(10-11)", "rev-vdW-DF2": 0.84, "r²SCAN+rVV10": 1.2, "optB88-vdW": 0.78, "RPBE": 0.97}, {"member": "δ-Ni₂Si(100)", "rev-vdW-DF2": -0.03, "r²SCAN+rVV10": 0.05, "optB88-vdW": -0.11, "RPBE": -0.15}]}, {"quantity": "the barrier, as the rise from the reactants to the highest of them, the top and the products, in eV"}]}